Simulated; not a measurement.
{"material": "amorphous SiO₂/largely crystalline HfO₂ with an oxide layer of 75% Na and 25% Li", "family": "dipole layers between amorphous silica and largely crystalline hafnia", "design": {"dopant": "Li", "codopant": "Na", "share": 75}, "added_cations_1e14_per_cm2": {"Li": 1.81, "Na": 5.44}, "method": "Learned potentials made this structure. NEP89 quenched the two films, and PET-MAD relaxed them, and then, with every mass set to 25 u, melted the middle of the stack at 5000 K, held it at 3200 K for 4.5 ps, cooled it to 1400 K in 9 ps and then to 100 K, and relaxed it. r²SCAN at 500 eV (PAW, Γ point, dipole correction) then relaxed it for up to 12 steps, towards 0.12 eV/Å. Atoms tagged 0 stayed where the potentials put them, and those tagged 2 moved as one body. The undoped stacks' and crystalline oxides' values were calculated beforehand in the DFT code, with the same PAW files. A threshold shift is the vacuum step of a blank, which is the same stack with a layer of HfO₂, less this stack's.", "check_against_measurements": "This method missed its check: for six elements, differences between mean shifts were 0.32 V off, where 0.25 was allowed and predicting no change gives 0.44. That supports a large change's direction, and not its size. The other quantities are unchecked. No measured shift was compared for Li. No measured shift was compared for Na.", "limits": "There is no silicon channel, gate metal or fixed charge, and the layer was put at the interface by hand. The potentials have no explicit long-range electrostatics. PET-MAD's energies favour large dipoles more than r²SCAN's do, so it probably exaggerates differences between layers. The slab's free faces can set its gap. The melt's height is fixed by an assumed volume for each oxide, which the added thickness mostly repeats.", "note": "This is one small glass. Its step scatters from glass to glass by 0.6 to 1.2 V, depending on the layer, so only the mean of many is a prediction. A state's shares are as the DFT code divides it among the atoms, and another division would give other shares.", "zero_of_the_shifts": "The blank only adds HfO₂ to HfO₂, which should shift nothing, yet its vacuum step lies 0.26 ± 0.05 V from that of the stack with no layer, for an unknown cause. So the zero of these shifts is unsure by about that much, and those from the blank were mostly more negative than the measured ones.", "threshold_shift_of_all_cells_V": {"mean": -1.454, "standard_error": 0.088, "cells": 125, "mean_from_the_stack_with_no_layer": -1.189}, "r2SCAN": {"vacuum_step_hafnia_less_silica_eV": 0.582, "slab_gap_eV": 3.371, "highest_filled_state_shares": {"Si": 0.0, "O": 0.94, "Hf": 0.04, "Na": 0.0, "Li": 0.01}, "lowest_empty_state_shares": {"Si": 0.29, "O": 0.67, "Hf": 0.0, "Na": 0.04, "Li": 0.0}, "threshold_shift_V": -1.829, "largest_force_left_eV_per_angstrom": 0.11, "dopants": {"Li": {"effective_coordination_number": 2.72, "oxygen_bond_angstrom": 1.874, "share_of_its_oxygens_on_Si": 0.4, "share_of_its_oxygens_on_Hf": 0.6}, "Na": {"effective_coordination_number": 3.61, "oxygen_bond_angstrom": 2.366, "share_of_its_oxygens_on_Si": 0.45, "share_of_its_oxygens_on_Hf": 0.64}}, "Si_O_Si_bridges": 44, "oxygens_on_one_Si": 8, "O_O_bonds": 0}, "structure_from_the_learned_potentials": {"cell_angstrom": [10.5, 10.5, 28.0], "elements": "Si O O O O O O Si O Si O O Si O Si Si O O O O O O O Si O Si Si Si O Si O O Si O Si O O O Si Si O O O O O O Si Si O O O O O O Si Si O O O O O Si Si O O O O Si O Si O Si Hf O O Hf O O Hf Hf Hf O O Hf O O Hf O O O O O O Hf Hf O O Hf O O O O O O O O Hf O O Hf O O Hf Hf O O Hf O O O O O O Hf O Hf O O O Hf O O O Hf Hf Hf Hf O O O O O Hf Hf O O Na Na Na Li O Na O Na Li Na", "tags": "111010101010111010011001010101100011111010010110000111001101001101000001211112221112221121212212111211121112221221221211222121111212212121212222111111111111", "positions_angstrom": [[8.049, 3.267, 11.644], [2.639, 10.087, 11.344], [0.107, 5.661, 13.876], [4.388, 4.452, 6.157], [2.505, 7.329, 11.648], [7.135, 4.186, 6.09], [1.932, 2.19, 11.816], [8.097, 5.47, 6.466], [8.936, 1.984, 11.529], [2.338, 1.19, 5.902], [6.349, 1.316, 9.909], [5.652, 2.505, 7.535], [5.635, 7.324, 9.764], [7.046, 6.512, 9.956], [9.829, 5.269, 12.557], [0.326, 8.301, 8.527], [8.339, 9.002, 11.575], [5.387, 7.601, 8.135], [7.51, 8.94, 7.068], [6.552, 0.124, 12.31], [4.229, 5.58, 12.651], [2.685, 3.723, 7.87], [7.8, 0.941, 7.659], [1.433, 3.536, 11.008], [9.202, 10.196, 5.513], [5.987, 1.396, 11.528], [0.176, 9.542, 5.844], [3.443, 5.968, 11.357], [9.549, 5.746, 5.765], [3.027, 1.154, 11.189], [9.493, 6.57, 11.647], [5.148, 8.707, 5.873], [6.307, 1.23, 8.306], [0.181, 9.492, 7.459], [1.87, 8.686, 11.036], [6.518, 2.827, 12.118], [9.577, 8.176, 9.518], [4.34, 6.443, 10.092], [7.361, 5.134, 9.188], [5.132, 10.328, 6.13], [8.42, 4.429, 12.761], [1.743, 5.409, 5.93], [5.978, 4.854, 8.371], [2.548, 4.684, 10.8], [0.517, 6.892, 7.737], [3.279, 1.611, 9.634], [1.053, 3.396, 15.578], [0.481, 6.482, 6.162], [0.49, 7.967, 5.377], [2.345, 2.781, 5.444], [3.814, 0.568, 5.584], [5.821, 8.483, 10.937], [1.66, 8.574, 9.424], [10.393, 2.756, 14.721], [2.765, 4.144, 6.299], [6.256, 7.944, 6.804], [7.864, 3.969, 10.165], [6.922, 8.403, 13.631], [8.501, 5.274, 8.041], [4.428, 1.42, 11.876], [6.557, 0.323, 5.467], [7.849, 10.387, 6.398], [6.831, 9.036, 12.145], [0.394, 8.844, 11.704], [1.267, 0.123, 5.272], [1.003, 2.832, 9.543], [5.297, 0.058, 7.755], [2.272, 2.344, 8.615], [1.971, 1.234, 7.485], [5.749, 4.013, 6.981], [7.004, 6.656, 6.186], [9.558, 8.09, 11.15], [9.92, 2.204, 22.292], [7.247, 0.47, 19.015], [10.295, 6.709, 17.863], [1.811, 5.759, 17.923], [3.312, 9.75, 16.322], [3.522, 3.953, 22.719], [2.08, 7.452, 21.197], [4.67, 5.701, 22.285], [8.11, 8.636, 15.295], [0.935, 9.459, 17.63], [4.462, 2.288, 17.51], [9.918, 5.703, 22.301], [5.92, 5.702, 20.7], [5.962, 0.451, 22.667], [6.09, 2.23, 18.6], [1.799, 3.952, 19.045], [8.77, 7.454, 22.728], [7.225, 7.308, 19.2], [8.774, 0.46, 22.727], [2.244, 0.513, 19.119], [8.771, 3.952, 22.723], [4.669, 9.199, 22.291], [4.116, 3.538, 15.873], [0.67, 9.197, 20.716], [8.834, 0.104, 15.314], [10.308, 8.466, 18.731], [8.38, 6.63, 15.693], [0.713, 3.955, 22.666], [1.924, 7.538, 19.066], [2.422, 4.082, 14.936], [6.126, 7.046, 17.03], [3.198, 9.2, 20.903], [4.502, 1.822, 14.932], [4.505, 7.855, 18.773], [4.842, 0.48, 16.308], [8.449, 2.204, 20.904], [0.714, 0.453, 22.666], [7.335, 7.454, 21.194], [0.477, 4.571, 16.628], [3.522, 7.451, 22.718], [9.921, 9.203, 22.303], [5.402, 6.048, 18.524], [8.448, 9.206, 20.916], [3.194, 5.702, 20.902], [8.478, 0.635, 17.173], [0.676, 2.202, 20.71], [6.713, 4.104, 18.899], [4.814, 10.387, 18.337], [0.668, 5.706, 20.714], [3.201, 2.2, 20.909], [5.963, 3.958, 22.666], [1.223, 2.119, 18.473], [3.522, 0.45, 22.722], [6.337, 8.916, 18.33], [1.882, 6.801, 16.237], [8.621, 9.09, 17.685], [3.827, 5.15, 17.606], [7.336, 0.454, 21.199], [6.493, 9.739, 16.374], [8.447, 5.705, 20.913], [5.962, 7.448, 22.662], [2.997, 9.276, 18.256], [7.333, 3.955, 21.194], [10.415, 6.58, 15.642], [4.669, 2.202, 22.298], [10.091, 8.394, 14.934], [5.923, 2.208, 20.715], [5.608, 4.498, 15.131], [0.712, 7.454, 22.675], [5.923, 9.198, 20.709], [2.084, 3.951, 21.193], [2.085, 0.45, 21.195], [9.886, 1.67, 18.038], [7.058, 2.002, 16.855], [9.818, 1.078, 13.342], [3.035, 6.292, 14.383], [8.493, 5.517, 18.209], [5.429, 4.346, 13.229], [1.802, 2.272, 16.574], [1.06, 10.1, 15.538], [0.161, 4.237, 11.631], [9.417, 1.667, 9.413], [6.533, 6.055, 15.525], [8.019, 3.308, 15.01]]}, "structure_after_r2SCAN": {"cell_angstrom": [10.5, 10.5, 28.0], "elements": "Si O O O O O O Si O Si O O Si O Si Si O O O O O O O Si O Si Si Si O Si O O Si O Si O O O Si Si O O O O O O Si Si O O O O O O Si Si O O O O O Si Si O O O O Si O Si O Si Hf O O Hf O O Hf Hf Hf O O Hf O O Hf O O O O O O Hf Hf O O Hf O O O O O O O O Hf O O Hf O O Hf Hf O O Hf O O O O O O Hf O Hf O O O Hf O O O Hf Hf Hf Hf O O O O O Hf Hf O O Na Na Na Li O Na O Na Li Na", "tags": "111010101010111010011001010101100011111010010110000111001101001101000001211112221112221121212212111211121112221221221211222121111212212121212222111111111111", "positions_angstrom": [[7.946, 3.24, 11.613], [2.498, 10.153, 11.35], [-0.008, 5.594, 13.77], [4.388, 4.452, 6.157], [2.501, 7.398, 11.633], [7.135, 4.186, 6.09], [1.992, 2.302, 11.802], [8.097, 5.47, 6.466], [8.75, 1.907, 11.475], [2.338, 1.19, 5.902], [6.319, 1.29, 9.899], [5.652, 2.505, 7.535], [5.597, 7.304, 9.75], [7.018, 6.507, 9.961], [9.729, 5.207, 12.449], [0.326, 8.301, 8.527], [8.246, 8.841, 11.646], [5.387, 7.601, 8.135], [7.51, 8.94, 7.068], [6.589, 0.083, 12.289], [3.986, 5.482, 12.677], [2.685, 3.723, 7.87], [7.8, 0.941, 7.659], [1.376, 3.563, 10.965], [9.202, 10.196, 5.513], [5.98, 1.343, 11.515], [0.176, 9.542, 5.844], [3.34, 5.987, 11.348], [9.549, 5.746, 5.765], [2.998, 1.181, 11.198], [9.506, 6.484, 11.472], [5.148, 8.707, 5.873], [6.307, 1.23, 8.306], [0.181, 9.492, 7.459], [1.801, 8.723, 11.051], [6.412, 2.81, 12.1], [9.543, 8.22, 9.488], [4.339, 6.396, 10.131], [7.354, 5.135, 9.188], [5.132, 10.328, 6.13], [8.285, 4.457, 12.647], [1.743, 5.409, 5.93], [5.978, 4.854, 8.371], [2.372, 4.802, 10.704], [0.517, 6.892, 7.737], [3.281, 1.627, 9.637], [0.45, 3.042, 15.428], [0.481, 6.482, 6.162], [0.49, 7.967, 5.377], [2.345, 2.781, 5.444], [3.814, 0.568, 5.584], [5.745, 8.547, 10.808], [1.637, 8.591, 9.432], [9.75, 2.517, 14.544], [2.765, 4.144, 6.299], [6.256, 7.944, 6.804], [7.807, 3.912, 10.107], [6.504, 8.221, 13.492], [8.501, 5.274, 8.041], [4.425, 1.308, 11.866], [6.557, 0.323, 5.467], [7.849, 10.387, 6.398], [6.698, 8.965, 12.098], [0.313, 8.805, 11.703], [1.267, 0.123, 5.272], [0.983, 2.808, 9.513], [5.297, 0.058, 7.755], [2.272, 2.344, 8.615], [1.971, 1.234, 7.485], [5.749, 4.013, 6.981], [7.004, 6.656, 6.186], [9.499, 8.039, 11.115], [9.193, 1.783, 22.139], [6.53, 0.051, 18.868], [9.633, 6.303, 17.738], [1.21, 5.351, 17.836], [2.589, 9.355, 16.15], [2.795, 3.532, 22.566], [1.353, 7.031, 21.044], [3.944, 5.28, 22.132], [7.492, 8.219, 15.295], [0.206, 9.051, 17.497], [3.782, 1.868, 17.352], [9.191, 5.282, 22.148], [5.193, 5.281, 20.547], [5.235, 0.03, 22.513], [5.396, 1.829, 18.452], [1.135, 3.518, 18.897], [8.044, 7.034, 22.574], [6.515, 6.886, 19.039], [8.047, 0.039, 22.574], [1.536, 0.081, 18.957], [8.044, 3.531, 22.569], [3.942, 8.778, 22.138], [3.529, 3.139, 15.73], [-0.057, 8.776, 20.562], [8.173, -0.286, 15.237], [9.61, 8.055, 18.614], [7.824, 6.15, 15.463], [-0.014, 3.534, 22.512], [1.214, 7.139, 18.946], [1.844, 3.678, 14.788], [5.537, 6.679, 16.82], [2.471, 8.779, 20.75], [3.833, 1.411, 14.785], [3.82, 7.409, 18.56], [4.128, 0.06, 16.159], [7.722, 1.784, 20.75], [-0.013, 0.033, 22.512], [6.608, 7.033, 21.041], [-0.085, 4.235, 16.474], [2.795, 7.031, 22.565], [9.194, 8.782, 22.15], [4.798, 5.647, 18.315], [7.721, 8.785, 20.763], [2.467, 5.281, 20.749], [7.785, 0.259, 17.065], [-0.05, 1.782, 20.557], [6.03, 3.702, 18.749], [4.081, 9.954, 18.179], [-0.059, 5.286, 20.561], [2.474, 1.78, 20.756], [5.236, 3.538, 22.513], [0.544, 1.695, 18.325], [2.796, 0.029, 22.569], [5.629, 8.531, 18.195], [1.322, 6.499, 16.231], [7.916, 8.67, 17.54], [3.201, 4.714, 17.438], [6.609, 0.034, 21.046], [5.806, 9.369, 16.25], [7.72, 5.284, 20.76], [5.235, 7.027, 22.508], [2.286, 8.829, 18.076], [6.606, 3.534, 21.041], [9.865, 6.258, 15.577], [3.942, 1.781, 22.145], [9.466, 8.058, 14.92], [5.196, 1.787, 20.562], [5.085, 4.051, 15.052], [-0.015, 7.033, 22.522], [5.196, 8.777, 20.556], [1.357, 3.53, 21.04], [1.358, 0.03, 21.042], [9.189, 1.314, 17.9], [6.401, 1.644, 16.737], [8.995, 0.746, 13.345], [2.409, 5.931, 14.322], [7.894, 5.067, 18.192], [5.032, 4.074, 13.169], [1.094, 1.86, 16.413], [0.397, 9.797, 15.412], [0.022, 4.114, 11.556], [9.382, 1.784, 9.396], [5.958, 5.651, 15.372], [7.499, 3.172, 15.066]]}, "run_times": ["melt and quench of 2 cells with the learned potential PET-MAD, 64 runs (156 atoms): 2,071 to 7,393 s each on 4 vCPUs (AMD EPYC, Intel Xeon).", "r²SCAN relaxation, 126 runs (156 atoms): 105 to 1,042 s each on 16 vCPUs (AMD EPYC, Intel Xeon).", "HSE06 single point, 4 runs (156 atoms): 309 to 415 s each on 16 vCPUs (AMD EPYC)."]}